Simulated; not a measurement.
{"material": "I4₁/amd YSi₂(001) on Im-3m Na(100)", "family": "joints between two conductors", "design": {"substrate": "Na", "film": "YSi2", "fit": 1}, "method": "One abrupt interface between two stoichiometric slabs in vacuum, at 0 K, with the film strained to the substrate. Each crystal was relaxed beforehand in r²SCAN+rVV10 in VASP. The learned potential PET-MAD ranked its faces and endings, and with D3 chose the arrangement, and but for a ferromagnet set the film's thinning and inner displacements and each slab's far face, which DFT holds as they are. r²SCAN+rVV10 in our DFT code (PAW, 480 eV, dipole correction) relaxed up to 6 Å on each side of the interface, and the same atoms of each slab alone, for up to three pairs of endings. The values are those of the pair with the highest work of separation less what its two cuts cost in the potential.", "check_against_measurements": {"summary": "The works were compared with published values for 30 pairs. The 6 pairs of solid elements, whose values rest on estimated surface energies, were 0.27 J/m² off (root mean square), but the 24 of a metal on a carbide, nitride or boride, mostly measured as liquid drops and then raised by 28% (the median by which the solid metals' calculated surface energies exceed their liquids' measured surface tensions), were 1.3 J/m² too high on average, and their differences hardly beat predicting none (1.15 against 1.26 J/m²). The work functions of 41 faces, nearly all of elements, were 0.31 eV off, and 0.11 eV too low on average. Works between other compounds, and the distance, are unchecked. About a fifth of the library was added after this comparison: most of its magnets, ordered alloys and semimetals, every crystal of over 24 atoms, and those with Pr, Nd or a noble gas.", "properties": {"work of separation": {"bar": "missed, with an error in a change of 1.18 J/m², against a bar of 0.45 and 1.44 for predicting no change", "least_change_taken_as_resolved": "1.45 J/m²"}, "contact potential": {"bar": "missed, with an error in a change of 0.41 eV, against a bar of 0.30 and 0.82 for predicting no change", "least_change_taken_as_resolved": "0.45 eV"}}}, "warnings": ["Nothing tests whether the two crystals would react, or whether this interface could be grown. Other faces, endings or oxygen contents can give very different values."], "caution": "Some of these results are doubtful; see the notes after them.", "substrate": {"formula": "Na", "space_group": "Im-3m", "lattice_lengths_A": [4.183, 4.183, 4.183], "face": "(100)", "cells_in_the_ending": 1, "outer_planes_before_relaxing": "Na, Na at 2.1 Å", "bare_work_function_eV": 2.65}, "film": {"formula": "YSi2", "space_group": "I4_1/amd", "lattice_lengths_A": [3.953, 3.953, 14.593], "face": "(001)", "cells_in_the_ending": 1, "outer_planes_before_relaxing": "Si, Y at 1.2 Å, Si at 2.4 Å", "bare_work_function_eV": 4.5}, "fit": "9 cells of YSi₂(001) on 8 of Na(100), with [100] along [01-1], in 140.0 Å² and 156 atoms; the film is strained by −0.2% and −0.2% in the plane and +0.5% along its normal", "values": {"work_of_separation_J_per_m2": 0.97, "shortest_distance_across_A": 2.79, "contact_potential_eV": 1.84}, "standard_errors": {}, "definitions": {"work_of_separation_J_per_m2": "The energy to part the interface into two relaxed slabs, with the film still strained.", "shortest_distance_across_A": "The shortest distance between an atom of the substrate and one of the film.", "contact_potential_eV": "The film's work function less the substrate's, on the bare faces that join."}, "search": ["the learned potential PET-MAD, with D3's dispersion, relaxed 32 placings, and has a work of separation of 0.93 J/m² for this one", "YSi₂ ends, before relaxing and in one cell of its face, in Si, Y at 1.2 Å, Si at 2.4 Å"], "other_endings": [], "bonding": "shortest distance across 2.79 Å (Si–Na, the film's atom first); contacts within 1.17 times their covalent radii and 0.7 Å of both atoms' shortest: Si–Na 14.3 per nm² at 2.79–3.15 Å, Y–Na 3.6 per nm² at 3.13–3.47 Å", "structure": {"cell_A": [[8.367, 8.367, 0.0], [-8.367, 8.367, 0.0], [0.0, 0.0, 38.4]], "symbols": "Na Na Na Na Na Na Na Na Na Na Na Na Na Na Na Na Na Na Na Na Na Na Na Na Na Na Na Na Na Na Na Na Na Na Na Na Na Na Na Na Na Na Na Na Na Na Na Na Si Y Si Si Y Si Si Y Si Si Y Si Si Y Si Si Y Si Si Y Si Si Y Si Si Y Si Si Y Si Si Y Si Si Y Si Si Y Si Si Y Si Si Y Si Si Y Si Si Y Si Si Y Si Si Y Si Si Y Si Si Y Si Si Y Si Si Y Si Si Y Si Si Y Si Si Y Si Si Y Si Si Y Si Si Y Si Si Y Si Si Y Si Si Y Si Si Y Si Si Y Si Si Y Si Si Y Si", "substrate_atoms": 48, "positions_from_the_learned_potential_A": [[-2.09, 6.28, 6.58], [-4.18, 4.19, 8.73], [-2.09, 6.28, 10.8], [4.05, 12.41, 13.03], [-2.08, 6.26, 14.53], [-3.57, 4.79, 17.11], [-2.09, 10.46, 6.58], [-4.18, 8.37, 8.73], [-2.09, 10.46, 10.8], [-4.16, 8.34, 12.87], [-1.85, 10.46, 15.24], [-4.51, 8.71, 16.65], [2.1, 2.1, 6.58], [0.0, 0.0, 8.73], [-6.27, 10.46, 10.8], [-0.02, 16.71, 12.86], [-6.27, 10.45, 14.38], [-8.0, 8.72, 16.66], [2.1, 6.28, 6.58], [0.0, 4.19, 8.73], [2.09, 6.28, 10.8], [-0.01, 4.2, 12.86], [2.1, 6.52, 15.27], [0.36, 3.84, 16.66], [2.1, 10.46, 6.58], [0.0, 8.37, 8.73], [2.09, 10.46, 10.8], [0.14, 8.5, 13.03], [2.08, 10.45, 16.77], [-0.61, 7.77, 17.1], [-6.27, 6.28, 6.58], [0.0, 12.55, 8.73], [-6.27, 6.28, 10.8], [0.15, 12.41, 13.03], [2.09, 14.39, 15.29], [-0.63, 13.16, 17.1], [6.28, 6.28, 6.58], [4.18, 4.19, 8.73], [-2.09, 14.64, 10.8], [4.2, 4.21, 12.87], [-2.08, 14.64, 14.5], [-4.53, 12.19, 16.66], [-2.09, 2.1, 6.58], [4.18, 8.37, 8.73], [-2.09, 2.09, 10.8], [4.05, 8.51, 13.03], [6.04, 10.45, 15.27], [4.81, 7.74, 17.09], [-2.07, 11.85, 31.82], [-2.07, 14.64, 30.73], [-2.07, 11.86, 29.53], [-0.67, 13.25, 28.28], [-3.46, 13.25, 27.08], [-0.67, 13.25, 25.97], [-2.08, 14.64, 24.7], [-2.09, 11.85, 23.58], [-2.07, 14.64, 22.41], [-3.5, 13.22, 21.17], [-0.68, 13.24, 20.2], [2.09, 13.21, 18.77], [0.72, 14.64, 31.82], [-7.65, 9.06, 30.73], [0.72, 14.65, 29.53], [-6.25, 7.67, 28.28], [-0.68, 16.04, 27.08], [-6.25, 7.67, 25.97], [-7.65, 9.06, 24.7], [0.72, 14.65, 23.58], [-7.59, 9.12, 22.33], [-0.66, 16.06, 21.17], [-6.26, 7.64, 19.9], [-3.35, 7.53, 18.89], [-4.86, 9.06, 31.82], [-4.86, 11.85, 30.73], [-4.86, 9.07, 29.53], [-3.46, 10.46, 28.28], [-6.25, 10.46, 27.08], [-3.46, 10.46, 25.97], [-4.86, 11.85, 24.7], [-4.87, 9.07, 23.57], [-4.92, 11.79, 22.33], [-6.26, 10.46, 20.92], [-3.45, 10.46, 19.9], [-0.65, 10.45, 18.77], [0.72, 9.06, 31.82], [0.72, 11.85, 30.73], [0.72, 9.07, 29.53], [2.12, 10.46, 28.28], [-0.68, 10.46, 27.08], [2.12, 10.46, 25.97], [0.71, 11.85, 24.7], [0.71, 9.06, 23.59], [0.72, 11.84, 22.39], [-0.69, 10.47, 21.09], [2.11, 10.45, 20.08], [4.86, 10.44, 18.77], [3.51, 11.85, 31.82], [-4.86, 6.28, 30.73], [3.5, 11.86, 29.53], [-3.46, 4.88, 28.28], [2.11, 13.25, 27.08], [-3.46, 4.88, 25.97], [-4.86, 6.27, 24.7], [3.51, 11.85, 23.59], [-4.9, 6.28, 22.39], [2.09, 13.25, 21.09], [-3.49, 4.86, 20.22], [-0.82, 5.0, 18.9], [-2.07, 6.27, 31.82], [-2.07, 9.06, 30.73], [-2.07, 6.28, 29.53], [-0.67, 7.67, 28.28], [-3.46, 7.67, 27.08], [-0.67, 7.67, 25.97], [-2.08, 9.06, 24.7], [-2.07, 6.27, 23.59], [-2.09, 9.1, 22.39], [-3.5, 7.7, 21.16], [-0.67, 7.68, 20.21], [2.11, 7.69, 18.77], [3.51, 6.27, 31.82], [3.51, 9.06, 30.73], [3.5, 6.28, 29.53], [4.9, 7.67, 28.28], [2.11, 7.67, 27.08], [4.9, 7.67, 25.97], [3.5, 9.06, 24.7], [3.5, 6.26, 23.58], [3.5, 9.07, 22.39], [2.12, 7.66, 21.09], [4.89, 7.67, 20.2], [-0.8, 15.92, 18.9], [6.29, 9.06, 31.82], [-2.07, 3.49, 30.73], [6.29, 9.07, 29.53], [-0.67, 2.09, 28.28], [4.9, 10.46, 27.08], [-0.67, 2.1, 25.97], [-2.08, 3.48, 24.7], [6.31, 9.06, 23.58], [-2.06, 3.44, 22.39], [4.9, 10.44, 21.09], [-0.7, 2.09, 19.9], [-6.26, 10.45, 18.56], [0.72, 3.48, 31.82], [0.72, 6.28, 30.73], [0.72, 3.49, 29.53], [2.12, 4.88, 28.28], [-0.68, 4.88, 27.08], [2.12, 4.88, 25.97], [0.71, 6.27, 24.7], [0.72, 3.47, 23.57], [0.76, 6.26, 22.39], [-0.66, 4.85, 21.17], [2.11, 4.9, 19.9], [-3.37, 13.35, 18.9]], "relaxed_positions_A": [[-2.09, 6.28, 6.58], [-4.18, 4.19, 8.73], [-2.09, 6.28, 10.8], [4.09, 12.49, 13.18], [-2.09, 6.28, 15.18], [-3.96, 4.35, 17.1], [-2.09, 10.46, 6.58], [-4.18, 8.37, 8.73], [-2.09, 10.46, 10.8], [-4.15, 8.31, 13.11], [-1.93, 10.53, 15.28], [-4.57, 8.77, 16.75], [2.1, 2.1, 6.58], [0.0, 0.0, 8.73], [-6.27, 10.46, 10.8], [0.02, 16.69, 13.01], [-6.42, 10.61, 14.59], [-8.03, 8.78, 16.82], [2.1, 6.28, 6.58], [0.0, 4.19, 8.73], [2.09, 6.28, 10.8], [-0.13, 4.33, 13.05], [2.12, 6.42, 15.31], [0.17, 4.02, 17.19], [2.1, 10.46, 6.58], [0.0, 8.37, 8.73], [2.09, 10.46, 10.8], [0.08, 8.45, 13.17], [2.08, 10.47, 16.8], [-0.19, 8.18, 17.09], [-6.27, 6.28, 6.58], [0.0, 12.55, 8.73], [-6.27, 6.28, 10.8], [0.21, 12.36, 13.2], [2.02, 14.45, 15.38], [-0.6, 13.11, 17.21], [6.28, 6.28, 6.58], [4.18, 4.19, 8.73], [-2.09, 14.64, 10.8], [4.2, 4.19, 13.01], [-2.11, 14.67, 14.68], [-4.58, 12.21, 16.82], [-2.09, 2.1, 6.58], [4.18, 8.37, 8.73], [-2.09, 2.09, 10.8], [3.95, 8.59, 13.24], [6.15, 10.43, 15.25], [4.73, 7.84, 17.26], [-2.03, 11.8, 31.89], [-2.03, 14.59, 30.79], [-2.03, 11.81, 29.6], [-0.63, 13.2, 28.34], [-3.42, 13.2, 27.15], [-0.63, 13.2, 26.03], [-2.03, 14.59, 24.77], [-2.05, 11.81, 23.63], [-2.04, 14.6, 22.48], [-3.44, 13.17, 21.28], [-0.64, 13.2, 20.34], [2.06, 13.16, 18.89], [0.76, 14.59, 31.89], [-7.6, 9.01, 30.79], [0.76, 14.6, 29.6], [-6.21, 7.62, 28.34], [-0.63, 15.99, 27.15], [-6.21, 7.62, 26.03], [-7.61, 9.01, 24.77], [0.75, 14.61, 23.63], [-7.55, 9.06, 22.4], [-0.61, 16.0, 21.28], [-6.25, 7.6, 20.04], [-3.35, 7.54, 18.95], [-4.82, 9.01, 31.89], [-4.81, 11.8, 30.79], [-4.82, 9.02, 29.6], [-3.42, 10.41, 28.34], [-6.21, 10.41, 27.15], [-3.42, 10.41, 26.03], [-4.82, 11.8, 24.77], [-4.84, 9.03, 23.58], [-4.86, 11.74, 22.4], [-6.21, 10.41, 21.04], [-3.41, 10.45, 20.05], [-0.6, 10.5, 18.9], [0.76, 9.01, 31.89], [0.76, 11.8, 30.79], [0.76, 9.02, 29.6], [2.16, 10.41, 28.34], [-0.63, 10.41, 27.15], [2.16, 10.41, 26.03], [0.76, 11.8, 24.77], [0.73, 8.99, 23.64], [0.77, 11.79, 22.47], [-0.64, 10.44, 21.22], [2.18, 10.38, 20.27], [4.95, 10.39, 19.02], [3.55, 11.8, 31.89], [-4.81, 6.23, 30.79], [3.55, 11.81, 29.6], [-3.42, 4.83, 28.34], [2.16, 13.2, 27.15], [-3.42, 4.83, 26.03], [-4.82, 6.22, 24.77], [3.57, 11.83, 23.64], [-4.89, 6.26, 22.46], [2.12, 13.2, 21.21], [-3.53, 4.83, 20.29], [-1.76, 5.96, 18.22], [-2.03, 6.22, 31.89], [-2.03, 9.01, 30.79], [-2.03, 6.23, 29.6], [-0.63, 7.62, 28.34], [-3.42, 7.62, 27.15], [-0.63, 7.62, 26.03], [-2.03, 9.01, 24.77], [-2.07, 6.26, 23.68], [-2.07, 9.08, 22.46], [-3.45, 7.64, 21.27], [-0.64, 7.73, 20.29], [2.17, 7.61, 19.01], [3.55, 6.22, 31.89], [3.55, 9.01, 30.79], [3.55, 6.23, 29.6], [4.95, 7.62, 28.34], [2.16, 7.62, 27.15], [4.95, 7.62, 26.03], [3.55, 9.01, 24.77], [3.53, 6.19, 23.65], [3.53, 9.03, 22.47], [2.06, 7.51, 21.34], [4.92, 7.64, 20.4], [-0.81, 15.85, 19.0], [6.34, 9.01, 31.89], [-2.03, 3.44, 30.79], [6.34, 9.02, 29.6], [-0.63, 2.04, 28.34], [4.95, 10.41, 27.15], [-0.63, 2.04, 26.03], [-2.03, 3.43, 24.77], [6.37, 9.03, 23.65], [-1.65, 3.79, 22.18], [5.04, 10.5, 21.34], [-0.63, 1.95, 20.12], [-6.23, 10.43, 18.68], [0.76, 3.43, 31.89], [0.76, 6.23, 30.79], [0.76, 3.44, 29.6], [2.16, 4.83, 28.34], [-0.63, 4.83, 27.15], [2.16, 4.83, 26.03], [0.76, 6.22, 24.77], [0.79, 3.4, 23.66], [0.4, 5.85, 22.18], [-0.65, 4.84, 19.99], [2.24, 4.82, 20.12], [-3.29, 13.37, 19.0]], "largest_force_eV_per_A": 0.056}, "notes_on_the_results": {"warnings": ["The interface has rearranged, moving an atom of Na in Na by 1.8 Å and an atom of Si in YSi₂ by 1.7 Å. The work includes that, and another search could end elsewhere."]}, "run_times": ["structure search with the learned potential PET-MAD and D3 (156 atoms): 264 s on 16 vCPUs (AMD EPYC).", "r²SCAN+rVV10 relaxation of a slab in our DFT code, 3 runs (48 to 156 atoms): 52 to 443 s each on 16 vCPUs (AMD EPYC, Intel Xeon).", "r²SCAN+rVV10 single point of a slab in our DFT code (156 atoms): 181 s on 60 vCPUs (AMD EPYC).", "r²SCAN+rVV10 single point of a slab in our DFT code, 2 runs (48 to 108 atoms): 168 to 172 s each on 16 vCPUs (AMD EPYC, Intel Xeon)."]}